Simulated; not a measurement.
{"formula": "MgCr2O4", "space_group": "Cmcm", "property": "formation and cohesive energy", "units": {"formation energy": "eV per atom", "cohesive energy": "eV per atom"}, "notes": ["These energies are for 0 K, without zero-point motion, and without spin–orbit coupling unless their method names it.", "The starting structure is a calculated one from the Materials Project, with 14 atoms in the primitive cell.", "The ground states with a U are in r²SCAN+U (U = 1 eV on Cr) and PBE+U (U = 2.8 eV on Cr).", "Each ground state has the lowest of a few collinear magnetic orders, which needn't be the real crystal's.", "A method without structure_from relaxed the crystal itself. Its time sums all of its runs on this crystal, with any search of magnetic orders. A method with structure_from starts from that ground state, whose runs its time leaves out, and so does one with relaxed_again_from, which then relaxes the crystal by its own method. Runs on elements and free atoms, which many crystals share, are mostly left out too. Machines differ, so like runs' times can differ severalfold. K-points are counted before symmetry."], "calculated": {"the local density approximation": [{"method": "LDA", "program": "our DFT code", "notes": ["Its PAW files were made for PBE, and in tests two programs' LDA formation energies typically differed by 0.01 eV per atom, and by 0.02 in oxides."], "values": {"formation energy": -2.375}, "magnetic_order": "antiferromagnetic", "vCPU_hours": 1.1, "longest_run": "Our DFT code, LDA single point with band energies (28 atoms, 160 k-points, bands at 22 k-points, spin-polarised): 25 s on 16 vCPUs (Intel Xeon)"}], "GGAs": [{"method": "BLYP", "program": "our DFT code", "values": {"formation energy": -2.278}, "magnetic_order": "antiferromagnetic", "vCPU_hours": 0.99, "longest_run": "Our DFT code, BLYP single point with band energies (28 atoms, 160 k-points, bands at 42 k-points, spin-polarised): 41 s on 16 vCPUs (Intel Xeon)"}, {"method": "PBE", "program": "our DFT code", "values": {"formation energy": -2.121}, "magnetic_order": "antiferromagnetic", "vCPU_hours": 0.79, "longest_run": "Our DFT code, PBE single point (28 atoms, 160 k-points, spin-polarised): 34 s on 16 vCPUs (Intel Xeon)"}, {"method": "PBEsol", "program": "our DFT code", "values": {"formation energy": -2.172}, "magnetic_order": "antiferromagnetic", "vCPU_hours": 0.96, "longest_run": "Our DFT code, PBEsol single point (28 atoms, 168 k-points, spin-polarised): 36 s on 16 vCPUs (AMD EPYC)"}, {"method": "revPBE", "program": "our DFT code", "values": {"formation energy": -1.987}, "magnetic_order": "antiferromagnetic", "vCPU_hours": 0.96, "longest_run": "Our DFT code, revPBE single point (28 atoms, 160 k-points, spin-polarised): 32 s on 16 vCPUs (Intel Xeon)"}, {"method": "RPBE", "program": "our DFT code", "values": {"formation energy": -1.977}, "magnetic_order": "antiferromagnetic", "vCPU_hours": 0.84, "longest_run": "Our DFT code, RPBE single point (14 atoms, 320 k-points, spin-polarised): 30 s on 4 vCPUs (Intel Xeon)"}], "GGAs with dispersion forces": [{"method": "BEEF-vdW", "program": "VASP 6.6.1", "values": {"formation energy": -2.183}, "magnetic_order": "antiferromagnetic"}, {"method": "optB86b-vdW", "program": "VASP 6.6.1", "values": {"formation energy": -2.314}, "magnetic_order": "antiferromagnetic"}, {"method": "optB88-vdW", "program": "VASP 6.6.1", "values": {"formation energy": -2.419}, "magnetic_order": "antiferromagnetic"}, {"method": "PBE+D3", "program": "our DFT code", "values": {"formation energy": -2.174}, "magnetic_order": "antiferromagnetic", "vCPU_hours": 0.74, "longest_run": "Our DFT code, PBE+D3 single point with band energies (28 atoms, 160 k-points, bands at 20 k-points, spin-polarised): 30 s on 16 vCPUs (Intel Xeon)"}, {"method": "rev-vdW-DF2", "program": "VASP 6.6.1", "values": {"formation energy": -2.295}, "magnetic_order": "antiferromagnetic"}, {"method": "revPBE+D3", "program": "our DFT code", "values": {"formation energy": -2.097}, "magnetic_order": "antiferromagnetic", "vCPU_hours": 0.77, "longest_run": "Our DFT code, revPBE+D3 single point with band energies (28 atoms, 160 k-points, bands at 54 k-points, spin-polarised): 27 s on 16 vCPUs (Intel Xeon)"}, {"method": "rVV10", "program": "VASP 6.6.1", "values": {"formation energy": -2.335}, "magnetic_order": "antiferromagnetic"}, {"method": "vdW-DF-cx", "program": "VASP 6.6.1", "values": {"formation energy": -2.251}, "magnetic_order": "antiferromagnetic"}, {"method": "vdW-DF2", "program": "VASP 6.6.1", "values": {"formation energy": -2.483}, "magnetic_order": "antiferromagnetic"}, {"method": "vdW-DF3-opt2", "program": "VASP 6.6.1", "values": {"formation energy": -2.326}, "magnetic_order": "antiferromagnetic"}], "meta-GGAs": [{"method": "LAK", "program": "VASP 6.6.1", "values": {"formation energy": -2.601}, "magnetic_order": "antiferromagnetic"}, {"method": "MS2", "program": "VASP 6.6.1", "values": {"formation energy": -2.447}, "magnetic_order": "antiferromagnetic"}, {"method": "revTPSS", "program": "VASP 6.6.1", "notes": ["In our tests this functional took one or more elements, which it isn't run on, to energies that seem too low by over 0.1 eV per atom. A compound could do the same."], "values": {"formation energy": -2.225}, "magnetic_order": "antiferromagnetic"}, {"method": "r²SCAN", "program": "our DFT code", "values": {"formation energy": -2.545, "cohesive energy": 5.41}, "magnetic_order": "antiferromagnetic", "vCPU_hours": 1.0, "H100_GPU_hours": 0.00094, "longest_run": "Our DFT code, r²SCAN single point (28 atoms, 160 k-points, spin-polarised): 98 s on 4 vCPUs (Intel Xeon Platinum 8488C)"}, {"method": "r²SCAN", "program": "VASP 6.6.1", "values": {"formation energy": -2.563, "cohesive energy": 5.4}, "magnetic_order": "antiferromagnetic"}, {"method": "r²SCAN+D3", "program": "our DFT code", "values": {"formation energy": -2.579}, "magnetic_order": "antiferromagnetic", "vCPU_hours": 0.83, "longest_run": "Our DFT code, r²SCAN+D3 single point with band energies (28 atoms, 160 k-points, bands at 109 k-points, spin-polarised): 26 s on 16 vCPUs (AMD EPYC)"}, {"method": "r²SCAN+D4", "program": "our DFT code", "values": {"formation energy": -2.592}, "magnetic_order": "antiferromagnetic", "vCPU_hours": 0.83, "longest_run": "Our DFT code, r²SCAN+D4 single point with band energies (28 atoms, 160 k-points, bands at 109 k-points, spin-polarised): 21 s on 16 vCPUs (AMD EPYC)"}, {"method": "r²SCAN+rVV10", "program": "our DFT code", "values": {"formation energy": -2.6, "cohesive energy": 5.56}, "magnetic_order": "antiferromagnetic", "vCPU_hours": 0.99, "longest_run": "Our DFT code, r²SCAN+rVV10 single point with band energies (28 atoms, 160 k-points, bands at 32 k-points, spin-polarised): 23 s on 16 vCPUs (Intel Xeon)"}, {"method": "SCAN", "program": "VASP 6.6.1", "values": {"formation energy": -2.631}, "magnetic_order": "antiferromagnetic"}], "functionals with a Hubbard U": [{"method": "PBE+U", "program": "our DFT code", "is_fitted_to_such_measurements": true, "notes": ["The reference energies of O₂, F₂, Cl₂ and each metal with a U, and most values of U, were fitted to measured formation enthalpies, which may have included this crystal's."], "values": {"formation energy": -2.467}, "magnetic_order": "antiferromagnetic", "vCPU_hours": 0.56, "longest_run": "Our DFT code, PBE+U single point (14 atoms, 324 k-points, spin-polarised): 30 s on 4 vCPUs (Intel Xeon)"}, {"method": "r²SCAN+U", "program": "our DFT code", "is_fitted_to_such_measurements": true, "notes": ["The reference energies of O₂, F₂, Cl₂ and each metal with a U, and most values of U, were fitted to measured formation enthalpies, which may have included this crystal's."], "values": {"formation energy": -2.524}, "magnetic_order": "antiferromagnetic", "vCPU_hours": 0.99, "longest_run": "Our DFT code, r²SCAN+U single point (14 atoms, 48 k-points, spin-polarised, light settings): 38 s on 4 vCPUs (AMD EPYC 7571)"}], "hybrid functionals": [{"method": "B3LYP", "program": "our DFT code", "values": {"formation energy": -2.585}, "magnetic_order": "antiferromagnetic", "vCPU_hours": 3.4, "H100_GPU_hours": 0.00094, "longest_run": "Our DFT code, B3LYP relaxation (28 atoms, 20 k-points, spin-polarised, 5 steps): 2.4 min on 16 vCPUs (Intel Xeon)"}, {"method": "HSE06", "program": "our DFT code", "values": {"formation energy": -2.44}, "magnetic_order": "antiferromagnetic", "vCPU_hours": 4.1, "H100_GPU_hours": 0.00094, "longest_run": "Our DFT code, HSE06 single point (28 atoms, 20 k-points, spin-polarised): 6.1 min on 16 vCPUs (AMD EPYC)"}, {"method": "HSE06+D3", "program": "our DFT code", "values": {"formation energy": -2.508}, "magnetic_order": "antiferromagnetic", "vCPU_hours": 2.9, "longest_run": "Our DFT code, HSE06+D3 single point (28 atoms, 20 k-points, spin-polarised): 2.3 min on 16 vCPUs (AMD EPYC)"}, {"method": "HSEsol", "program": "our DFT code", "values": {"formation energy": -2.531}, "magnetic_order": "antiferromagnetic", "vCPU_hours": 9.5, "H100_GPU_hours": 0.00094, "longest_run": "Our DFT code, HSEsol relaxation (28 atoms, 20 k-points, spin-polarised, 5 steps): 9.4 min on 16 vCPUs (AMD EPYC)"}, {"method": "PBE0", "program": "our DFT code", "values": {"formation energy": -2.452}, "magnetic_order": "antiferromagnetic", "vCPU_hours": 3.7, "H100_GPU_hours": 0.00094, "longest_run": "Our DFT code, PBE0 single point (28 atoms, 20 k-points, spin-polarised): 4.0 min on 16 vCPUs (Intel Xeon)"}, {"method": "r²SCAN0", "program": "our DFT code", "values": {"formation energy": -2.684}, "magnetic_order": "antiferromagnetic", "vCPU_hours": 4.5, "H100_GPU_hours": 0.00094, "longest_run": "Our DFT code, r²SCAN0 single point (28 atoms, 20 k-points, spin-polarised): 4.3 min on 16 vCPUs (AMD EPYC)"}, {"method": "r²SCANh", "program": "our DFT code", "values": {"formation energy": -2.612}, "magnetic_order": "antiferromagnetic", "vCPU_hours": 3.5, "H100_GPU_hours": 0.00094, "longest_run": "Our DFT code, r²SCANh single point (28 atoms, 20 k-points, spin-polarised): 3.7 min on 16 vCPUs (Intel Xeon)"}]}, "without_a_value": [{"methods": ["AM05 in VASP"], "why": "It ran, and gave no value of this that we count. Its report says: Elemental O couldn't be calculated in AM05, so there is no formation energy."}, {"methods": ["OFR2 in VASP"], "why": "Our set-up doesn't run it."}]}